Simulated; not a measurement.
{"formula": "Mg4Co5Te3O18", "space_group": "C2/c", "property": "relaxed structure and formation energy", "method": {"name": "r²SCAN+U (U = 2.3 eV on Co)", "program": "dft", "known_error": "On oxides and halides with a U in our tests, it missed measured formation enthalpies by 0.03 eV per atom and volumes by 1% on average. Its competing phases and elements may have used any of our builds. Put on one zero, their energies agreed within 0.13 meV per atom in nine of ten, but about one magnetic run in fifty ended in another state."}, "notes": ["A learned potential took the relaxation's first steps, and DFT finished it. No distortion of lower symmetry was looked for, except any that an order of spins or orbitals brings, so the crystal may be unstable against one.", "The values with spin–orbit coupling rest on a further run, with no atom moved and the spins started along c. All the others leave it out.", "The hull is built from a list of measured and predicted phases of these elements, in the same method. Most of those were relaxed by a learned potential and then loosely by DFT, which in a few left the potential's cell as it was.", "The energies of the metals with a U, and of O₂, F₂ and Cl₂, each have a shift that is fitted to measured formation enthalpies.", "A label such as Mg1 counts that element's sites, in the structure's order.", "The formation energy is relative to hcp Mg, Co's fitted energy, trigonal Te and O₂'s fitted energy.", "Our list of phases has no other structure of this formula, so none was compared.", "The relaxed crystal is itself among the listed phases, one from the Materials Project.", "In our tests on oxides, the gap in r²SCAN with a U missed measured ones by 0.5 eV on average, and was about as often too wide as too narrow.", "r²SCAN+U can choose the wrong magnetic order, or give one to a crystal that really has none."], "caution": "Some of these results are doubtful; see the notes after them.", "structure": {"cell": {"a": 14.845, "b": 8.835, "c": 10.37, "beta": 94.3}, "sites": [["Mg", "8f", 0.0242, 0.3456, 0.0419], ["Mg", "8f", 0.2041, 0.137, 0.9268], ["Co", "4e", 0, 0.8122, 0.25], ["Co", "8f", 0.1399, 0.1489, 0.2676], ["Co", "8f", 0.1649, 0.2873, 0.5555], ["Te", "4a", 0, 0, 0], ["Te", "8f", 0.1618, 0.4957, 0.8021], ["O", "8f", 0.0703, 0.0123, 0.6616], ["O", "8f", 0.0735, 0.1623, 0.9388], ["O", "8f", 0.0716, 0.1641, 0.4345], ["O", "8f", 0.0772, 0.492, 0.433], ["O", "8f", 0.0953, 0.342, 0.703], ["O", "8f", 0.1058, 0.3477, 0.1963], ["O", "8f", 0.2258, 0.3406, 0.3919], ["O", "8f", 0.2352, 0.3494, 0.8988], ["O", "8f", 0.2487, 0.0272, 0.327]], "relaxed_in": "r²SCAN+U (U = 2.3 eV on Co)", "before_relaxation": {"source": "a calculated one from the Materials Project", "space_group": "C2/c", "cell": {"a": 15.033, "b": 8.924, "c": 10.495, "beta": 94.77}, "sites": [["Mg", "8f", 0.0229, 0.3446, 0.0413], ["Mg", "8f", 0.2032, 0.137, 0.9257], ["Co", "4e", 0, 0.8167, 0.25], ["Co", "8f", 0.1408, 0.1529, 0.2698], ["Co", "8f", 0.1669, 0.2943, 0.5566], ["Te", "4a", 0, 0, 0], ["Te", "8f", 0.1611, 0.4945, 0.8024], ["O", "8f", 0.0692, 0.0067, 0.6636], ["O", "8f", 0.0726, 0.1626, 0.9377], ["O", "8f", 0.0733, 0.1649, 0.4373], ["O", "8f", 0.0775, 0.4938, 0.4344], ["O", "8f", 0.0953, 0.3361, 0.7048], ["O", "8f", 0.1047, 0.3488, 0.1968], ["O", "8f", 0.2246, 0.3374, 0.3898], ["O", "8f", 0.2364, 0.3495, 0.8991], ["O", "8f", 0.2492, 0.0289, 0.3282]]}}, "values": {"formation_energy_eV_per_atom": -1.784, "energy_above_hull_meV_per_atom": 16, "band_gap_eV": 2.34, "gap_is_direct": true, "least_direct_gap_eV": 2.34, "density_g_per_cm3": 5.2, "volume_Å3_per_atom": 11.3, "magnetic_order": "antiferromagnetic", "kind_of_order_is_decided_in_this_method": false, "net_moment_μB_per_formula_unit": 0.0, "formation_energy_with_spin_orbit_eV_per_atom": -1.777, "band_gap_with_spin_orbit_eV": 2.34, "dimensions_of_bonding": 3, "is_polar": false, "nearest_neighbours_Å": {"Te–O": 1.91, "Mg–O": 1.93, "Co–O": 1.96}, "neighbours": {"Mg1": "5 O at 1.93 to 2.17 Å [MgO₅ square pyramid]", "Mg2": "4 O (1 at 1.93, 2 at 1.96 and 1 at 1.97 Å) [MgO₄, with angles of 89 to 123°]", "Co1": "6 O (2 at 2.05, 2 at 2.12 and 2 at 2.18 Å) [CoO₆ octahedron, angles 76 to 99°]", "Co2 and Co3": "6 O (4 at 1.96 to 2.10 and 2 at 2.36 to 2.63 Å) [CoO₆ octahedron, uneven bonds, angles 67 to 113°]", "Te1 and Te2": "6 O at 1.91 to 1.96 Å [TeO₆ octahedron, angles 84 to 96°]", "O1 and O5": "1 Te at 1.91 to 1.93 Å and 2 Co at 1.97 to 2.12 Å", "O2": "1 Te at 1.94 Å, 2 Mg at 1.97 and 2.10 Å and 1 Co at 2.18 Å", "O3": "1 Te at 1.95 Å, 2 Co at 2.07 and 2.10 Å and 1 Mg at 2.17 Å", "O4 and O8": "1 Te at 1.92 Å, 2 Mg at 1.96 to 2.02 Å and 1 Co at 2.52 to 2.63 Å", "O6": "1 Te at 1.92 Å, 1 Mg at 1.93 Å and 1 Co at 1.96 Å", "O7": "1 Te at 1.93 Å and 3 Co (1 at 2.02, 1 at 2.04 and 1 at 2.43 Å)", "O9": "1 Mg at 1.93 Å, 1 Te at 1.96 Å and 2 Co at 2.00 and 2.36 Å"}, "shortest_distances_of_other_pairs_Å": {"Mg–Mg": 2.8, "Co–Co": 2.93, "Mg–Co": 2.96}, "lowest_mixture_of_other_formulas": [{"formula": "Co3TeO6", "space_group": "C2/c", "share_of_atoms": 0.556, "formation_energy_eV_per_atom": -1.3, "structure_is_from": "the Materials Project"}, {"formula": "Mg3TeO6", "space_group": "R-3", "share_of_atoms": 0.444, "formation_energy_eV_per_atom": -2.425, "structure_is_from": "the Materials Project"}], "energy_above_that_mixture_meV_per_atom": 16}, "notes_on_the_results": {"notes": ["Through its 5 O, Mg1 shares edges with 1 Mg, 1 Co and 1 Te, and corners with 1 Mg (Mg–O–Mg 120°), 4 Co and 3 Te. Through its 4 O, Mg2 shares an edge with 1 Mg, and corners with 1 Mg (Mg–O–Mg 120°), 5 Co and 4 Te. Through its 6 O, Co1 shares edges with 2 Te, and corners with 4 Mg, 4 Co (Co–O–Co 116 to 122°) and 2 Te. Through its 6 O, Co2 shares edges with 2 Co and 2 Te, and corners with 5 Mg, 1 Co (Co–O–Co 122°) and 2 Te. Through its 6 O, Co3 shares edges with 1 Mg, 3 Co and 2 Te, and corners with 2 Mg, 1 Co (Co–O–Co 116°) and 2 Te. Through its 6 O, Te1 shares edges with 2 Mg and 2 Co, and corners with 2 Mg and 6 Co. Through its 6 O, Te2 shares edges with 4 Co, and corners with 6 Mg and 2 Co.", "The magnetic order is undecided, since the lowest states are too close to rank with confidence.", "The gap depends on the order: in r²SCAN+U and on the same k-points, another state, with a net moment of 3.0 μB per formula unit, has a gap that is 0.07 eV narrower.", "Occupations of the d shells' natural orbitals, out of 1 for each spin, with U = 2.3 eV on Co: Co1, majority 1.00 × 3, 0.99 × 2 and minority 0.99 × 2, 0.13, 0.10, 0.05; Co2, majority 1.00 × 3, 0.99 × 2 and minority 0.99 × 2, 0.12, 0.08, 0.07; Co3, majority 1.00 × 3, 0.99 × 2 and minority 0.99 × 2, 0.13, 0.09, 0.06.", "The electrons with a U may settle in several states, and this is the lowest that a search found in this cell.", "The band gap is direct, at Γ."]}, "run_times": {"relaxation_and_ground_state": ["The learned potential PET-OMat, first guess at the structure, which DFT may not use (60 atoms): 15 s on 4 vCPUs (AMD EPYC).", "r²SCAN+U single point, 94 runs: from 7 s (60 atoms, 16 k-points, light settings) to 8.9 min (60 atoms, 72 k-points, spin-polarised) on 16 vCPUs, summing to 95 min.", "r²SCAN+U search for the lowest filling of the orbitals, 2 runs (60 atoms, 6 k-points, spin-polarised, light settings): 2.3 to 4.1 min each on 16 vCPUs.", "r²SCAN+U relaxation (60 atoms, 18 k-points, spin-polarised, 6 steps): 74 s on 16 vCPUs (Intel Xeon).", "r²SCAN+U single point with band energies, 3 runs (60 atoms, spin-polarised): from 53 s (16 k-points, bands at 11 k-points) to 13 min (72 k-points, bands at 79 k-points) on 16 vCPUs, summing to 16 min.", "r²SCAN+U+SOC single point with band energies (60 atoms, 16 k-points, bands at 11 k-points): 3.7 min on 16 vCPUs (AMD EPYC).", "Together these used 33 vCPU-hours."]}}